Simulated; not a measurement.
{"formula": "KPdSn", "space_group": "C2/m", "property": "electric field gradients and quadrupole couplings", "method": {"name": "r²SCAN", "program": "our DFT code", "known_error": "In our tests on 74 crystals, 83 quadrupole couplings of various elements lay typically 10% from the measured ones, and within 25% four times in five, though small ones can be far off."}, "notes": ["The gradients are for atoms at rest. Vzz is the tensor's principal value of largest size. A coupling is the size of eQVzz/h, for the isotope's tabulated quadrupole moment Q (Stone, IAEA, INDC(NDS)-0833, 2021).", "Spin–orbit coupling is left out, which can move the gradients at and beside Sn. In our tests it moved some heavy elements' by next to nothing, and Bi's in Bi₂Se₃ by over half.", "The gradient at Pd is what is left of large parts that cancel. In our repeats of gradients over 0.3 × 10²¹ V/m² that passed our other checks, our DFT code's and VASP's sizes differed by over a quarter at 3 of 36 sites of Pd and 12 of 55 of Pt."], "caution": "Some of these results are doubtful; see the notes after them.", "values": {"sites": {"K": {"Vzz_1e21_V_per_m2": -1.54, "asymmetry": 0.38, "Vzz_axis": "at 30° to its shortest bond (to Pd)", "isotope": "39K", "quadrupole_coupling_size_MHz": 2.25, "highest_NQR_line_MHz": 1.15}, "Pd": {"Vzz_1e21_V_per_m2": 6.44, "asymmetry": 0.46, "isotope": "105Pd", "quadrupole_coupling_size_MHz": 103, "highest_NQR_line_MHz": 29.7}, "Sn": {"Vzz_1e21_V_per_m2": 5.93, "asymmetry": 0.4}}}, "structure": {"cell": {"a": 6.547, "b": 7.144, "c": 7.615, "beta": 93.06}, "sites": [["K", "4i", 0.2419, 0, 0.339], ["Pd", "4g", 0, 0.2093, 0], ["Sn", "4i", 0.2855, 0, 0.8598]], "relaxed_in": "r²SCAN", "starting_structure": "a guess, made by putting other elements into another crystal's structure, and relaxing or resizing it with learned potentials"}, "ground_state": {"method": "r²SCAN", "program": "our DFT code", "energy_above_hull_meV_per_atom": 0, "magnetic_order": "none"}, "notes_on_the_results": {"notes": ["At Pd and Sn, a coarser mesh of k-points may change the gradient by up to a quarter, or by 0.04 × 10²¹ V/m² where it is small."]}, "run_times": {"this_property": ["Our DFT code, r²SCAN single point with electric field gradients, 2 runs (6 atoms): 25 s (1,183 k-points) and 33 s (2,312 k-points) on 16 vCPUs (Intel Xeon)."]}}